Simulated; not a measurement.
{"formula": "Cs2CeAu2Se4", "space_group": "C2/m", "property": "Mössbauer parameters", "of": {"nucleus": "197Au"}, "method": {"name": "r²SCAN+rVV10", "program": "dft", "known_error": "Those of linear gold(I) were 11 to 38% too small, and those of square-planar gold(III) up to 1.9 mm/s off, most of all where the measured one is near zero."}, "notes": ["Spin–orbit coupling is left out, which can move the gradients at and beside Ce and Au. In our tests it moved some heavy elements' by next to nothing, and Bi's in Bi₂Se₃ by over half.", "The remaining notes are on the crystal's structure and ground state.", "r²SCAN leaves the 4f electron of trivalent Ce at the Fermi level, which can make an insulator a metal. A partly filled 4f shell has several states in r²SCAN, and a calculation can end in one that is up to 0.1 eV per atom above the lowest.", "The ground state's two gaps alone don't show whether spin–orbit coupling has inverted the bands.", "With spin–orbit coupling a gap in r²SCAN+rVV10 is usually too narrow, unless the bands are inverted, so it needn't be nearer the real one than the gap without."], "caution": "The crystal's structure or ground state is in some doubt; see the notes after the results.", "values": {"sites": {"Au": {"isomer_shift_mm_per_s": null, "quadrupole_splitting_mm_per_s": 2.49, "Vzz_1e21_V_per_m2": 23.4, "asymmetry": 0.17, "Vzz_axis": "at 72° to its shortest bond (to Se)"}}}, "structure": {"cell": {"a": 15.678, "b": 4.318, "c": 8.293, "beta": 107.97}, "sites": [["Cs", "4i", 0.1387, 0, 0.5789], ["Ce", "2a", 0, 0, 0], ["Au", "4i", 0.3401, 0, 1.0109], ["Se", "4i", 0.1924, 0, 0.1701], ["Se", "4i", 0.5065, 0, 0.7632]], "relaxed_in": "r²SCAN+rVV10", "starting_structure": "a calculated one from the Alexandria database"}, "ground_state": {"method": "r²SCAN+rVV10", "program": "dft", "energy_above_hull_meV_per_atom": 59, "magnetic_order": "none"}, "notes_on_the_results": {"notes": ["The parameters are for atoms at rest. Velocities are for the γ ray of 77.3 keV. The splitting has the sign of eQVzz, for the ground level's tabulated quadrupole moment Q of +547 mb (Stone, IAEA, INDC(NDS)-0833, 2021).", "At Au the isomer shift comes out as −0.83 mm/s.", "By Löwdin's projections in the DFT code, Au's d orbitals hold 9.70 electrons, and dxy + dx²−y² − (dxz + dyz)/2 − dz² is −0.04, with z along the axis of Vzz. These counts move charge from anions to cations, so they compare only between sites with like neighbours, and to about 0.03 electron. A positive imbalance makes Vzz more positive, but uneven p orbitals, which aren't counted, often outweigh it.", "The isomer shift is against a source in Pt, from the density at the nucleus by a straight line that is fitted to the measured shifts of 12 sites. It misses those by nearly a fifth of their range, so the shift isn't given as a value.", "The remaining notes are on the crystal's structure and ground state.", "The crystal's relaxation moved far from the starting structure.", "In r²SCAN+rVV10, a gap as narrow as this crystal's is often half the real one, or less.", "Its Ce comes out tetravalent, with no moment, which is doubtful in a compound without N, O, F or Cl: in our tests Ce was trivalent in all 30 such compounds that had a gap and a measured structure, though most of their formulas ask for that. So the real crystal, if it exists, may have moments on Ce, and then a narrower gap or none, whatever the method's usual error."]}, "run_times": {"this_property": ["r²SCAN+rVV10 single point with electric field gradients (9 atoms, 160 k-points): 39 s on 4 vCPUs (Intel Xeon).", "r²SCAN+rVV10 single point (9 atoms, 160 k-points): 2.8 min on 4 vCPUs (Intel Xeon).", "Together these used 14 vCPU-minutes."]}}